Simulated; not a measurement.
{"film": "amorphous In–Ga oxide (In:Ga = 2:1)", "defect": "an added H₂ molecule", "series": "H₂ molecules in amorphous In–Ga oxide (In:Ga = 2:1), from site to site", "method": "Plane-wave PAW DFT in our DFT code, at the one k-point (¼, ¼, ¼) and at the film's own fixed lattice. r²SCAN found the structures, with the middle of a smooth cutoff at 330 eV in the searches and then at 540 eV. HSE06, DD-PBE0 and HISS are single points at those structures, at 510 eV. DD-PBE0 has 1/ε∞ = 0.259 of exact exchange, by the film's calculated ε∞, and HISS is a double range-separated hybrid. An even number of electrons was relaxed without spin, and then tested for a lower magnetic state in r²SCAN, but in the hybrids only at saddles with a narrow gap. \"HSE06, relaxed\" is no single point, but has each structure converged again in HSE06. At each charge DFT relaxed starting structures about the site, and for a full shell that stayed there a learned potential proposed more. The lowest form at the site was taken, which needn't be the lowest in the cell. Where hops were searched, it then settled, step by step, into any lower minimum that it reaches with its electrons kept, either over less than 0.2 eV or, if that minimum is no hop away, by a way no higher than its lowest hop. Values are for the settled form unless they say otherwise. Only intact H₂ was searched, and a split pair may lie lower. Its turning is treated as a harmonic vibration, which is crude in a wide void. A formation energy has the Fermi level at the conduction edge, counts O from ½O₂ and H from ½H₂ at rest, and has Kumagai and Oba's correction for a charge's images. A level (q/q′) is the Fermi level at which those charges tie. Levels are counted from the same method's conduction edge in the perfect cell, with its atoms at rest, so a negative one is in the gap and a positive one in the band. That edge is at Γ, from a 2×2×2 mesh. Electrons that spread over more than a quarter of the atoms are the band's, and give no value. Atoms' shares and charges, lengths and harmonic wavenumbers are r²SCAN's. A free energy adds the ideal gas and three modes for each atom that comes or goes, and no other change in the film's vibrations or edges. To see whether the glass itself had relaxed, each full shell's form was undone, with any missing O put back in the best of up to 25 holes. A form one hop away wasn't, and may include such a gain. It's the end of one of the lowest few hops, and others may end lower. In, Ga and Zn count as bonded to O within 2.65, 2.35 and 2.5 Å, and to H within 2.45, 2.2 and 2.25. A bond to O is broken or made if it passes that by 0.15 Å on both sides. Coordinates are in Å from the O, the vacant site, the H or the middle of two H.", "film's_making": "The film is modelled by 8 cubic, periodic and stoichiometric cells of 180 atoms, with no surface and no hydrogen of their own. A learned potential cooled each from a melt, at 10 K/ps from 1,900 to 700 K, at no pressure. r²SCAN relaxed the cells to zero pressure, though a cube keeps a shear stress of about 1 GPa, and aged them: it put a vacancy (neutral, and +2) or a proton at each O, or a hydride beside each metal atom, relaxed, undid that and relaxed again, and kept any form that was over 0.04 eV lower with no O–O or metal–metal bond. A wider search can still find lower ones. A sputtered or ALD film isn't made so, and its structure may differ.", "known_errors": "At 34 sites r²SCAN's search was repeated with twice the effort and another seed. Of their 60 forms, 49 kept their energy within 0.05 eV. Seven came out lower, by up to 0.4 eV (about 30% of r²SCAN's gap), and four higher, by up to 0.75. Forms in five compositions were relaxed again in cells eight times as large, in r²SCAN at the lower cutoff and with no new search. Some bare vacancies then gave their electrons to the band, and fell by 0.4 to 1.5 eV (30% of r²SCAN's gap or more), so the small cell can hold forms that a film wouldn't. They were all three neutral ones whose filled level lay within 0.3 eV of the conduction edge, three of 13 from there to 0.7, and seven of nine at +1 within 0.6, but none of 13 deeper forms. With electrons kept at the defect, 39 levels moved by 0.05 eV (root mean square; 4% of that gap), and 81 formation energies by 0.06, but 20 others, in which more than five atoms move over 0.5 Å, by 0.18 (15%). At the same structures, 16 r²SCAN levels differed in VASP by 0.04 eV, and 40 formation energies by 0.07 (root mean squares; 3 and 5% of the gap). From each method's conduction edge, 29 levels lay on average 0.57 eV higher in r²SCAN than in the RPA with G₀W₀'s edge, and 0.40 higher in HSE06 (19 and 14% of G₀W₀'s gap). DD-PBE0's and HISS's differed from the RPA's by 2 and 5% of it (root mean squares), though their gaps are 17% wider.", "lab_check": "We found no measured energy of H₂ in such a film, so that is unchecked. In crystalline ZnO, r²SCAN's harmonic H–H stretch was 1.4% under the one that measured lines imply.", "cell": {"atoms": "In48 Ga24 O108", "side_Å": 13.19, "film's_density_g/cm³": 6.44}, "site": "cell 3, site 142, an O that was chosen beside its cell's widest void", "cell's_gap_eV": {"r²SCAN": 1.37, "HSE06": 2.39, "DD-PBE0": 3.17, "HISS": 3.37, "HSE06, relaxed": 2.44}, "charges": [{"charge": "0", "starting_structures": "33, of which 5 went to another place or bonding", "hydrogen_is": "H₂", "hydrogen": [{"nearest_O_Å": 2.597, "other_H_Å": 0.749, "Bader_charge_e": -0.06}, {"nearest_O_Å": 2.145, "other_H_Å": 0.749, "Bader_charge_e": 0.04}], "from_the_chosen_site_Å": 2.22, "film's_change": {"furthest_move": "O by 0.61 Å", "move_over_0.5_Å": "2 O", "bonds_broken": "1 Ga–O", "bonds_made": "1 In–O"}, "atoms_within_3.5_Å_xyz": "H -0.27 -0.22 0.14; H 0.27 0.22 -0.14; O 1.65 1.47 -1.20; Ga 1.43 -1.01 1.93; O -2.42 1.05 0.86; O 0.81 -2.49 0.95; O 2.78 -0.73 0.56; O -0.47 -0.79 2.80; O -1.91 -2.08 -0.86; Ga -1.58 0.69 2.41; O 0.94 -1.56 -2.46; O -0.96 0.92 -2.85; Ga 0.56 1.83 -2.60; In -1.16 -1.20 -2.81; In 2.13 -2.37 -0.79; In -3.31 -0.55 -0.23; O -0.35 3.27 0.78; In 1.62 3.02 0.23; O 1.80 0.55 2.90", "H's_wavenumbers_cm⁻¹": [4264, 573, 502, 421, 340, 239], "formation_energy_eV": {"r²SCAN": 0.14, "HSE06": 0.23, "DD-PBE0": 0.22, "HISS": 0.1, "HSE06, relaxed": 0.23}, "to_add_for_a_free_energy_eV": {"for its H, against 0.05 bar of H₂": {"100 °C": 0.59}}}], "note_on_the_runs": "A run of rough relaxations has up to four, with the time of all and the steps of the longest.", "run_times": ["rough r²SCAN relaxations of a search, in our DFT code, 10 runs (180 to 182 atoms): 87 to 2,119 s each on 4 vCPUs (AMD EPYC, Intel Xeon).", "relaxations with a learned potential, and not DFT (182 atoms): 10 s on one shared H100.", "r²SCAN relaxation and single point, in our DFT code, 2 runs (180 to 182 atoms): 201 to 415 s each on 8 vCPUs (AMD EPYC, Intel Xeon).", "single points in HSE06, DD-PBE0, HISS, with the search for lower states, in our DFT code (182 atoms): 42 s on one H100.", "HSE06 relaxation and single point, in our DFT code (182 atoms): 30 s on one H100.", "r²SCAN force constants by finite differences, in our DFT code (182 atoms): 345 s on 8 vCPUs (AMD EPYC).", "the molecule H₂ in each method, in our DFT code (2 atoms): 61 s on one H200.", "rough r²SCAN relaxations of a search, in our DFT code (180 atoms): 47 s on 8 vCPUs (AMD EPYC).", "single points in HSE06, DD-PBE0, HISS, with the search for lower states, in our DFT code (180 atoms): 2,782 s on 16 vCPUs (Intel Xeon).", "HSE06 relaxation and single point, in our DFT code (180 atoms): 962 s on 16 vCPUs (Intel Xeon).", "single points in r²SCAN, HSE06, DD-PBE0, HISS, with the search for lower states, in our DFT code (180 atoms): 8,134 s on 32 vCPUs (Intel Xeon).", "single points in HSE06, with the search for lower states, in our DFT code (180 atoms): 44 s on one H100."]}